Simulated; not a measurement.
{"property": "hyperfine couplings of a paramagnetic defect, as ESR and ENDOR would see them", "host": "α-Al₂O₃", "formula": "Al2O3", "defect": "Ge on a site of Al next to a vacancy of Al", "symbol": "Ge_Al–v_Al", "charge": -1, "spin_S": "1/2", "method": "Every coupling is calculated by DFT, and not measured, in the plane-wave PAW program VASP 6.6.1 (a patched build), with the tensors as in Szász, Hornos, Marsman and Gali (Phys. Rev. B 88, 075202). Each is under its method's name: the screened hybrid HSE06; DD-PBE0, an unscreened hybrid with a share of 1/ε∞ = 0.322 of exact exchange (with ε∞ from r²SCAN in our DFT code); the meta-GGA r²SCAN; or the GGA PBEsol. With less exact exchange a trapped carrier tends to spread further. The cell has 190 sites, on r²SCAN's lattice from our DFT code, with the Γ point alone, a cutoff of 400 eV and the PAW files Al_GW, Ge_d_GW and O. The starting structure and the spin came from an earlier search over sites, shapes and spins, in r²SCAN and HSE06 in our DFT code. HSE06 relaxed it at that spin, aiming at forces under 0.05 eV/Å. Each method was then made self-consistent at that one structure and spin, from HSE06's orbitals. The contact term includes VASP's perturbative term for the core's polarisation at O, which VASP finds with a GGA's potential in every method. It leaves out the frozen core's polarisation at Al and Ge. The calculation is scalar-relativistic, with no spin–orbit coupling, and so has no g shift and no orbital term. It has no vibrations either. Nuclear spins, moments and abundances are from EasySpin's table, after Stone (IAEA INDC(NDS)-0658 and 0650).", "lab_check": "For nuclei other than transition-metal guests' own, the method passed its check against 73 measured couplings of 45 centres: HSE06's median error in a coupling's size was 7%, with 65 within 30%. DD-PBE0's was 7%, r²SCAN's 10% and PBEsol's 19%. HSE06's median error in 16 measured quadrupole couplings' sizes was 8%, and 58 of 71 centres had the point group of their source's model. Signs weren't checked, and many of the measured values were read from abstracts or from others' tables. Another 8 measured centres have no finished calculation.", "known_error": "In tests in HSE06 on a few centres, the largest coupling of the atom with the most spin changed by up to 7% in a cell twice as large (5 centres, in SiC, AlN, Si₃N₄ and HfO₂), by up to 3% with a higher cutoff and finer grids (9 centres), and by under 1% when relaxed further (10). In the first two of those tests, weaker couplings changed by up to 11% and 6%. All of those were at the Γ point. For five more centres in smaller cells of InGaZnO₄, In₂O₃ and ZnO, three of them at a mean-value point, the higher cutoff and finer grids changed none by over 4%. In narrower gaps the spin reaches further, and the errors are larger: for Se⁺ in Si, in PBEsol, 512 sites on a mesh changed the nearest Si's coupling by about 20%, and a weaker one by over a factor of two. Each PAW file was tested on a few small radicals or free ions, against all-electron X2C in PySCF in the same functional, with the coupling's operator by our own code. Each isotope below has VASP's error in a for the worst test with s-like spin, and for the worst with pure p or d spin, whose a comes from polarisation alone, where there was such a test. Those errors are percentages of the all-electron HSE06 value, and a positive one lies on the side away from zero. With p or d spin, much of r²SCAN's and PBEsol's difference from HSE06 in a is this error in the core's treatment, so b and the atoms' spins compare the functionals more fairly. The field gradients weren't tested in that way. Quadrupole couplings of B, Zn, Ga, Ge and In may be somewhat off. Searching 61 defects again, with three times the random moves, found a lower state at 7 of their 183 stable charges (4%).", "definitions": "Couplings are for H = S·A·I, with the state's whole spin S, and include the sign of the isotope's magnetic moment. The isotropic part a is the contact term. The axial part b is half of the dipolar principal value of largest size, so an axial tensor has a + 2b along its axis and a − b across it. At g = 2, 28.0 MHz splits a line by 1 mT. Vzz is the electric field gradient's principal value of largest size, and η is |Vxx − Vyy|/|Vzz|. In the methods other than HSE06, b and Vzz are from the principal values whose axes lie nearest to HSE06's. An atom's spin is the net spin, in electrons, of all the space that is nearer to it than to any other atom, so a vacancy's is shared among its neighbours. The parts by angular momentum are those within its PAW sphere, which misses much of a diffuse orbital and can take in some of a neighbour's. Places are in Å from the defect's middle. They and the axes are in the Cartesian frame of the primitive cell below. A small v is a vacancy.", "notes": ["The quadrupole coupling of Al may be somewhat too small, through its PAW file."], "structure_in_HSE06": {"in_words": "One Al lies between the sites, with 6 O at 1.91 to 1.93 Å. One Ge lies on a 6-fold site of Al, with 6 O at 1.84 to 1.95 Å. A 6-fold site of Al is empty, 1.92 Å from the Al and 6.30 Å from the Ge. A 6-fold site of Al is empty, 1.93 Å from the Al and 2.45 Å from the Ge. The two empty sites are 3.85 Å apart. Those two atoms are 4.38 Å apart. A host's atom between the sites, with an empty site beside it, has sometimes just swung aside, with its bonds whole.", "atoms_as_element_x_y_z_spin": ["Al 0.00 0.00 1.10 0.00", "Ge 0.00 0.00 -3.28 0.00", "O 0.75 -1.34 -2.26 0.00", "O 0.79 1.32 -2.27 0.00", "O -1.54 0.02 -2.27 0.00", "O 0.91 1.37 2.08 0.01", "O 0.72 -1.48 2.06 0.00", "O -0.72 1.49 0.12 0.00", "O 1.65 -0.11 0.13 0.00", "O -0.93 -1.36 0.13 0.00", "O -1.66 0.13 2.07 0.01", "O -0.73 -1.47 -4.31 0.00", "O 1.64 0.11 -4.31 0.00", "O -0.92 1.37 -4.32 0.00", "O -0.77 -1.30 4.46 0.01", "O 1.51 0.02 4.47 0.02", "O -0.83 1.37 4.49 0.80", "Al 0.03 -0.07 5.57 -0.01"]}, "spin_on_all_atoms_by_element": {"HSE06": {"Al": -0.02, "Ge": 0.0, "O": 1.02}, "DD-PBE0": {"Al": -0.02, "Ge": 0.0, "O": 1.02}, "r²SCAN": {"Al": -0.02, "Ge": 0.0, "O": 1.02}, "PBEsol": {"Al": -0.01, "Ge": 0.0, "O": 1.01}}, "isotopes": {"²⁷Al": {"I": "5/2", "γ/2π_MHz/T": 11.103, "Q_barn": 0.1466, "natural_abundance_percent": 100.0, "tests_on_radicals": {"with s-like spin": {"all_electron_a_in_HSE06_MHz": 640, "VASP's_error_percent": {"HSE06": -1, "r²SCAN": -5, "PBEsol": 0}}, "with pure p spin": {"all_electron_a_in_HSE06_MHz": -118, "VASP's_error_percent": {"HSE06": 4, "r²SCAN": 11, "PBEsol": -4}}, "VASP's_error_in_b_in_HSE06_percent": 0}}, "⁷³Ge": {"I": "9/2", "γ/2π_MHz/T": -1.49, "Q_barn": -0.19, "natural_abundance_percent": 7.73, "tests_on_radicals": {"with s-like spin": {"all_electron_a_in_HSE06_MHz": -209, "VASP's_error_percent": {"HSE06": -3, "r²SCAN": -4, "PBEsol": 0}}, "with pure p spin": {"all_electron_a_in_HSE06_MHz": -60.2, "VASP's_error_percent": {"HSE06": -12, "r²SCAN": -18, "PBEsol": 1}}, "VASP's_error_in_b_in_HSE06_percent": -1}}, "¹⁷O": {"I": "5/2", "γ/2π_MHz/T": -5.774, "Q_barn": -0.0256, "natural_abundance_percent": 0.038, "tests_on_radicals": {"with s-like spin": {"all_electron_a_in_HSE06_MHz": -275, "VASP's_error_percent": {"HSE06": 3, "r²SCAN": 15, "PBEsol": 6}}, "with pure p spin": {"all_electron_a_in_HSE06_MHz": -58.8, "VASP's_error_percent": {"HSE06": 5, "r²SCAN": 69, "PBEsol": 19}}, "VASP's_error_in_b_in_HSE06_percent": 2}}}, "about_the_shells": "No symmetry was imposed on the runs. The approximate point group has those of the crystal's operations that keep the nearby atoms within 0.07 Å (0.2 Å in a flexible network, if its bonds match), and the main spins and their couplings within 15%, in HSE06 or on a mesh if one was run. Spins and tensors are averaged over it, since the supercell and its k-point often have less symmetry than the defect. Where they split like nuclei by more than that, the group found is too low. A shell is the nuclei of one element that lie about as far from the defect's middle and whose principal values match within about 5% of the largest, by symmetry or by chance. Its values are their mean, and its place, neighbours and axis are those of one of them. Only the defect's own atoms, those with the most spin and the most strongly coupled are given, and none that lies nearly as close to the defect's image in the next cell. The values are for one frozen structure, whose spin can be gathered on fewer atoms than ESR finds. A real centre that hops or tunnels between like distortions shows their average, and one on another of the host's sites may differ.", "approximate_point_group": "C1", "shells": [{"nucleus": "²⁷Al", "count": 1, "role": "the defect's own", "place_Å": "0.00 0.00 1.10", "from_the_nearest_atom_with_the_most_spin_Å": 3.75, "neighbours": "6 O at 1.91 to 1.93 Å", "spin_on_each_atom": {"HSE06": 0.0, "DD-PBE0": 0.0, "r²SCAN": 0.0, "PBEsol": 0.0}, "isotropic_a_MHz": {"HSE06": -0.34, "DD-PBE0": -0.31, "r²SCAN": -0.57, "PBEsol": -0.66}, "axial_b_MHz": {"HSE06": 0.35, "DD-PBE0": 0.36, "r²SCAN": 0.32, "PBEsol": 0.27}, "principal_values_in_HSE06_MHz": [-0.7, -0.69, 0.36], "axis_of_b_in_HSE06": "-0.19 0.37 0.91", "quadrupole_coupling_eQVzz/h_MHz": {"HSE06": 3.7, "DD-PBE0": 3.73, "r²SCAN": 3.45, "PBEsol": 3.6}, "η_in_HSE06": 0.13}, {"nucleus": "⁷³Ge", "count": 1, "role": "the defect's own", "place_Å": "0.00 0.00 -3.28", "from_the_nearest_atom_with_the_most_spin_Å": 7.94, "neighbours": "6 O at 1.84 to 1.95 Å", "spin_on_each_atom": {"HSE06": 0.0, "DD-PBE0": 0.0, "r²SCAN": 0.0, "PBEsol": 0.0}, "isotropic_a_MHz": {"HSE06": 0.14, "DD-PBE0": 0.11, "r²SCAN": 0.19, "PBEsol": 0.21}, "axial_b_MHz": {"HSE06": -0.02, "DD-PBE0": -0.02, "r²SCAN": -0.01, "PBEsol": -0.01}, "principal_values_in_HSE06_MHz": [0.15, 0.15, 0.1], "quadrupole_coupling_eQVzz/h_MHz": {"HSE06": -8.23, "DD-PBE0": -8.53, "r²SCAN": -7.46, "PBEsol": -6.98}, "η_in_HSE06": 0.14}, {"nucleus": "¹⁷O", "count": 1, "role": "the one with the most spin in HSE06", "place_Å": "-0.83 1.37 4.49", "neighbours": "3 Al at 1.87 to 1.99 Å", "spin_on_each_atom": {"HSE06": 0.804, "DD-PBE0": 0.844, "r²SCAN": 0.704, "PBEsol": 0.56}, "spin_in_its_sphere_in_HSE06": {"s": 0.013, "p": 0.656}, "isotropic_a_MHz": {"HSE06": -53.4, "DD-PBE0": -60.1, "r²SCAN": -92.5, "PBEsol": -25.4}, "core's_part_of_a_in_HSE06_MHz": 104, "axial_b_MHz": {"HSE06": -124, "DD-PBE0": -130, "r²SCAN": -110, "PBEsol": -85.8}, "principal_values_in_HSE06_MHz": [-302, 70.8, 70.7], "axis_of_b_in_HSE06": "-0.58 0.24 0.78", "quadrupole_coupling_eQVzz/h_MHz": {"HSE06": -13.1, "DD-PBE0": -13.9, "r²SCAN": -11.1, "PBEsol": -7.82}, "η_in_HSE06": 0.21}, {"nucleus": "¹⁷O", "count": 1, "place_Å": "-1.46 2.74 6.49", "from_the_nearest_atom_with_the_most_spin_Å": 2.5, "neighbours": "4 Al at 1.87 to 2.02 Å", "spin_on_each_atom": {"HSE06": 0.101, "DD-PBE0": 0.086, "r²SCAN": 0.12, "PBEsol": 0.129}, "spin_in_its_sphere_in_HSE06": {"s": 0.003, "p": 0.091}, "isotropic_a_MHz": {"HSE06": -16.2, "DD-PBE0": -17.2, "r²SCAN": -20.8, "PBEsol": -10.3}, "core's_part_of_a_in_HSE06_MHz": 14.9, "axial_b_MHz": {"HSE06": -18.1, "DD-PBE0": -15.7, "r²SCAN": -20.9, "PBEsol": -21.0}, "principal_values_in_HSE06_MHz": [-52.4, 1.9, 1.81], "axis_of_b_in_HSE06": "-0.19 0.59 0.78", "quadrupole_coupling_eQVzz/h_MHz": {"HSE06": -1.09, "DD-PBE0": -1.17, "r²SCAN": -0.98, "PBEsol": -1.0}, "η_in_HSE06": 0.83}, {"nucleus": "²⁷Al", "count": 1, "place_Å": "0.06 2.84 5.24", "from_the_nearest_atom_with_the_most_spin_Å": 1.87, "neighbours": "6 O at 1.83 to 1.96 Å", "spin_on_each_atom": {"HSE06": -0.007, "DD-PBE0": -0.007, "r²SCAN": -0.007, "PBEsol": -0.004}, "spin_in_its_sphere_in_HSE06": {"s": -0.003, "p": -0.005, "d": -0.001}, "isotropic_a_MHz": {"HSE06": -24.4, "DD-PBE0": -24.7, "r²SCAN": -22.7, "PBEsol": -18.8}, "axial_b_MHz": {"HSE06": 1.26, "DD-PBE0": 1.31, "r²SCAN": 1.03, "PBEsol": 0.92}, "principal_values_in_HSE06_MHz": [-26.1, -25.2, -21.9], "axis_of_b_in_HSE06": "0.39 0.81 0.44", "quadrupole_coupling_eQVzz/h_MHz": {"HSE06": -1.86, "DD-PBE0": -1.96, "r²SCAN": -1.69, "PBEsol": -1.89}, "η_in_HSE06": 0.34}, {"nucleus": "²⁷Al", "count": 1, "place_Å": "-2.38 1.34 3.41", "from_the_nearest_atom_with_the_most_spin_Å": 1.89, "neighbours": "6 O at 1.86 to 1.94 Å", "spin_on_each_atom": {"HSE06": -0.005, "DD-PBE0": -0.005, "r²SCAN": -0.006, "PBEsol": -0.003}, "spin_in_its_sphere_in_HSE06": {"s": -0.002, "p": -0.004, "d": -0.001}, "isotropic_a_MHz": {"HSE06": -19.5, "DD-PBE0": -20.0, "r²SCAN": -18.8, "PBEsol": -15.4}, "axial_b_MHz": {"HSE06": 1.11, "DD-PBE0": 1.14, "r²SCAN": 0.87, "PBEsol": 0.75}, "principal_values_in_HSE06_MHz": [-20.7, -20.4, -17.2], "axis_of_b_in_HSE06": "0.81 0.04 0.59", "quadrupole_coupling_eQVzz/h_MHz": {"HSE06": -3.67, "DD-PBE0": -3.8, "r²SCAN": -3.24, "PBEsol": -2.89}, "η_in_HSE06": 0.64}, {"nucleus": "¹⁷O", "count": 1, "place_Å": "1.51 0.02 4.47", "from_the_nearest_atom_with_the_most_spin_Å": 2.7, "neighbours": "3 Al at 1.77 to 1.84 Å", "spin_on_each_atom": {"HSE06": 0.025, "DD-PBE0": 0.02, "r²SCAN": 0.036, "PBEsol": 0.057}, "spin_in_its_sphere_in_HSE06": {"s": 0.001, "p": 0.022}, "isotropic_a_MHz": {"HSE06": -4.66, "DD-PBE0": -4.89, "r²SCAN": -6.17, "PBEsol": -3.53}, "core's_part_of_a_in_HSE06_MHz": 3.55, "axial_b_MHz": {"HSE06": -4.68, "DD-PBE0": -4.01, "r²SCAN": -6.51, "PBEsol": -7.66}, "principal_values_in_HSE06_MHz": [-14.0, 0.04, 0.0], "axis_of_b_in_HSE06": "0.90 -0.41 0.13", "quadrupole_coupling_eQVzz/h_MHz": {"HSE06": 3.98, "DD-PBE0": 3.98, "r²SCAN": 3.8, "PBEsol": 3.36}, "η_in_HSE06": 0.16}, {"nucleus": "²⁷Al", "count": 1, "place_Å": "0.03 -0.07 5.57", "from_the_nearest_atom_with_the_most_spin_Å": 1.99, "neighbours": "6 O at 1.84 to 1.99 Å", "spin_on_each_atom": {"HSE06": -0.006, "DD-PBE0": -0.006, "r²SCAN": -0.006, "PBEsol": -0.004}, "spin_in_its_sphere_in_HSE06": {"s": -0.001, "p": -0.003, "d": -0.002}, "isotropic_a_MHz": {"HSE06": -12.3, "DD-PBE0": -12.4, "r²SCAN": -12.4, "PBEsol": -12.6}, "axial_b_MHz": {"HSE06": 0.98, "DD-PBE0": 1.05, "r²SCAN": 0.7, "PBEsol": 0.48}, "principal_values_in_HSE06_MHz": [-13.4, -13.2, -10.4], "axis_of_b_in_HSE06": "-0.44 0.73 -0.52", "quadrupole_coupling_eQVzz/h_MHz": {"HSE06": 4.7, "DD-PBE0": 4.91, "r²SCAN": 4.02, "PBEsol": 3.37}, "η_in_HSE06": 0.56}], "agreement_between_methods": {"about": "Each is against HSE06. The overlap is 1 − Σ|s − s′|/Σ(|s| + |s′|) over all atoms, and is 1 where their spins are the same. The counts and the mean are over the shells above that have a principal value of 5 MHz or more in HSE06, and the mean is of the changes' sizes, in the principal value whose axis lies nearest to that of HSE06's largest.", "DD-PBE0": {"overlap_of_the_atoms'_spins": 0.96, "shells_with_the_same_sign_of_a": "6 of 6", "same_strongest_shell": true, "mean_change_in_the_largest_principal_value_percent": 4}, "r²SCAN": {"overlap_of_the_atoms'_spins": 0.9, "shells_with_the_same_sign_of_a": "6 of 6", "same_strongest_shell": true, "mean_change_in_the_largest_principal_value_percent": 12}, "PBEsol": {"overlap_of_the_atoms'_spins": 0.76, "shells_with_the_same_sign_of_a": "6 of 6", "same_strongest_shell": true, "mean_change_in_the_largest_principal_value_percent": 20}}, "host_crystal": {"space_group": "R-3c", "primitive_cell_Å": ["-4.7596 0.0000 0.0000", "2.3798 -4.1219 0.0000", "-2.3798 1.3740 4.3321"], "supercell_matrix": [[-2, -3, -1], [0, 2, -1], [3, 0, -1]], "nearest_image_Å": 12.7}, "run_times": ["a rough start in PBEsol or PBEsol+U, an HSE06 relaxation, and the couplings in HSE06 and then in the three other methods, in VASP (189 atoms): 3,022 s on 16 vCPUs (Intel Xeon)."]}